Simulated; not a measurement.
{"formula": "BaIrAuGa2", "space_group": "P4/mmm", "property": "Mössbauer parameters", "of": {"nucleus": "197Au"}, "method": {"name": "r²SCAN", "program": "dft", "known_error": "Those of linear gold(I) were 11 to 38% too small, and those of square-planar gold(III) up to 1.9 mm/s off, most of all where the measured one is near zero."}, "notes": ["Spin–orbit coupling is left out, which can move the gradients at and beside Ir and Au. In our tests it moved some heavy elements' by next to nothing, and Bi's in Bi₂Se₃ by over half.", "The line was fitted to shifts from −1.47 to +2.45 mm/s, so one outside that range may be further off."], "structure": {"cell": {"a": 4.738, "c": 5.419}, "sites": [["Ba", "1a", 0, 0, 0], ["Ir", "1d", 0.5, 0.5, 0.5], ["Au", "1c", 0.5, 0.5, 0], ["Ga", "2e", 0, 0.5, 0.5]], "relaxed_in": "r²SCAN", "starting_structure": "a calculated one from the Alexandria database"}, "values": {"sites": {"Au": {"isomer_shift_mm_per_s": null, "quadrupole_splitting_mm_per_s": -6.52, "Vzz_1e21_V_per_m2": -61.5, "asymmetry": 0, "Vzz_axis": "along c (towards a neighbouring Ir)"}}}, "ground_state": {"method": "r²SCAN", "program": "dft", "energy_above_hull_meV_per_atom": 88, "magnetic_order": "none"}, "notes_on_the_results": {"notes": ["The parameters are for atoms at rest. Velocities are for the γ ray of 77.3 keV. The splitting has the sign of eQVzz, for the ground level's tabulated quadrupole moment Q of +547 mb (Stone, IAEA, INDC(NDS)-0833, 2021).", "At Au the isomer shift comes out as +4.37 mm/s.", "By Löwdin's projections in the DFT code, Au's d orbitals hold 9.70 electrons, and dxy + dx²−y² − (dxz + dyz)/2 − dz² is +0.03, with z along the axis of Vzz. These counts move charge from anions to cations, so they compare only between sites with like neighbours, and to about 0.03 electron. A positive imbalance makes Vzz more positive, but uneven p orbitals, which aren't counted, often outweigh it.", "The isomer shift is against a source in Pt, from the density at the nucleus by a straight line that is fitted to the measured shifts of 12 sites. It misses those by nearly a fifth of their range, so the shift isn't given as a value."]}, "run_times": {"this_property": ["r²SCAN single point with electric field gradients (5 atoms, 3,168 k-points): 24 s on 4 vCPUs (Intel Xeon).", "r²SCAN single point with electric field gradients on a coarser k-mesh as a check (5 atoms, 1,536 k-points): 14 s on 4 vCPUs (Intel Xeon).", "r²SCAN single point (5 atoms, 720 k-points): 13 s on 4 vCPUs (Intel Xeon).", "Together these used 3.4 vCPU-minutes."]}}